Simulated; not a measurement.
{"formula": "C10H6CaN4O4", "space_group": "I4_1/amd", "property": "effective masses", "method": {"name": "r²SCAN+rVV10 without spin–orbit coupling or phonons, as the bare bands' conductivity masses, averaged over each edge's carriers at 300 K", "program": "The DFT code and BoltzTraP2 26.3.1"}, "notes": ["A carrier's mass is the harmonic mean over directions.", "The distance to the next band is the least at one k-point, among the states within 0.1 eV of the edge.", "Values are capped at 50 mₑ. A heavier mass is only rough, and the interpolation's noise can make it far too light.", "Coordinates of k are in the reciprocal axes of the conventional cell.", "The remaining notes are on the crystal's structure and ground state.", "The gap in r²SCAN+rVV10 is typically 20 to 30% too narrow, by our tests."], "caution": "Some of these results are doubtful; see the notes after them.", "values": {"electron_mass_mₑ": 4.5, "electron_masses_by_direction_mₑ": {"in the ab plane": 3.5, "along c": 11}, "electron_density_of_states_mass_mₑ": 7.2, "effective_density_of_conduction_states_at_300_K_per_cm3": 4.8e+20, "conduction_bottom_at": "near k = (0.43, 0.43, 0)", "distance_to_the_next_conduction_band_eV": 0.0, "hole_mass_mₑ": 7.7, "hole_masses_by_direction_mₑ": {"in the ab plane": 5.3, "along c": "over 50"}, "hole_density_of_states_mass_mₑ": 14, "effective_density_of_valence_states_at_300_K_per_cm3": 1.3e+21, "valence_top_at": "near k = (0.5, 0.27, 0.01)", "distance_to_the_next_valence_band_eV": 0.0}, "structure": {"origin_choice": 2, "cell": {"a": 6.495, "c": 25.402}, "sites": [["Ca", "4a", 0, 0.75, 0.125], ["C", "8e", 0, 0.25, 0.1081], ["C", "8e", 0, 0.25, 0.168], ["C", "8e", 0, 0.25, 0.2727], ["C", "16h", 0, 0.0676, 0.2444], ["O", "16h", 0, 0.0782, 0.0857], ["N", "16h", 0, 0.0668, 0.1917], ["H", "8e", 0, 0.25, 0.3153], ["H", "16h", 0, 0.0802, 0.7358]], "relaxed_in": "r²SCAN+rVV10", "starting_structure": "a measured one from the Crystallography Open Database"}, "ground_state": {"method": "r²SCAN+rVV10", "program": "dft", "energy_above_hull_meV_per_atom": 218, "magnetic_order": "none"}, "notes_on_the_results": {"notes": ["The valence band comes within 0.02 eV of its top at a point near k = (0.43, 0.43, 0) too.", "Holes, whose edge lies at a point near k = (0.5, 0.27, 0.01): 5.29 mₑ in the ab plane and 110 along c, with a harmonic mean of 7.75. Their band comes within 0.02 eV of that edge at a point near k = (0.43, 0.43, 0), where the gap counts as direct. Their density-of-states mass, with all bands and valleys, is 14.1 mₑ. At the edge's own wavevector, the next band lies 0.08 eV lower. Among the states within 0.1 eV of the edge, that vertical distance falls to zero."], "on_the_method": {"known_error": "We have no test on bands as narrow as its electrons' and holes', whose masses depend strongly on the functional, and whose real carriers often hop as small polarons."}}, "run_times": {"this_property": ["r²SCAN+rVV10 single point with band energies, 6 runs (50 atoms, 25 k-points): from 8 s (bands at 2 k-points) to 64 s (bands at 320 k-points) on 16 vCPUs (AMD EPYC), summing to 2.9 min.", "BoltzTraP2, band interpolation and Boltzmann transport (50 atoms, 14 bands, 151 irreducible k-points): 7 s on 4 vCPUs (Intel Xeon).", "Together these used 47 vCPU-minutes."]}}